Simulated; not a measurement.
{"material": "amorphous SiO₂/largely crystalline HfO₂ with an oxide layer of 50% Sn and 50% Sr", "family": "dipole layers between amorphous silica and largely crystalline hafnia", "design": {"dopant": "Sr", "codopant": "Sn", "share": 50}, "added_cations_1e14_per_cm2": {"Sn": 3.63, "Sr": 3.63}, "method": "Learned potentials made this structure. NEP89 quenched the two films, and PET-MAD relaxed them, and then, with every mass set to 25 u, melted the middle of the stack at 5000 K, held it at 3200 K for 4.5 ps, cooled it to 1400 K in 9 ps and then to 100 K, and relaxed it. r²SCAN at 500 eV (PAW, Γ point, dipole correction) then relaxed it for up to 12 steps, towards 0.12 eV/Å. Atoms tagged 0 stayed where the potentials put them, and those tagged 2 moved as one body. The undoped stacks' and crystalline oxides' values were calculated beforehand in the DFT code, with the same PAW files. A threshold shift is the vacuum step of a blank, which is the same stack with a layer of HfO₂, less this stack's.", "check_against_measurements": "This method missed its check: for six elements, differences between mean shifts were 0.32 V off, where 0.25 was allowed and predicting no change gives 0.44. That supports a large change's direction, and not its size. The other quantities are unchecked. No measured shift was compared for Sn. Measured with Sr alone, in other stacks: the most negative of five caps of unknown dose (Kirsch et al., Applied Physics Letters, 2008), whose shifts were 0.25 to 0.6 V in size (Sivasubramani et al., VLSI Symposium 2007).", "limits": "There is no silicon channel, gate metal or fixed charge, and the layer was put at the interface by hand. The potentials have no explicit long-range electrostatics. PET-MAD's energies favour large dipoles more than r²SCAN's do, so it probably exaggerates differences between layers. The slab's free faces can set its gap. The melt's height is fixed by an assumed volume for each oxide, which the added thickness mostly repeats.", "note": "This is one small glass. Its step scatters from glass to glass by 0.6 to 1.2 V, depending on the layer, so only the mean of many is a prediction. A state's shares are as the DFT code divides it among the atoms, and another division would give other shares.", "zero_of_the_shifts": "The blank only adds HfO₂ to HfO₂, which should shift nothing, yet its vacuum step lies 0.26 ± 0.05 V from that of the stack with no layer, for an unknown cause. So the zero of these shifts is unsure by about that much, and those from the blank were mostly more negative than the measured ones.", "threshold_shift_of_all_cells_V": {"mean": -0.624, "standard_error": 0.077, "cells": 123, "mean_from_the_stack_with_no_layer": -0.378}, "r2SCAN": {"vacuum_step_hafnia_less_silica_eV": -1.198, "slab_gap_eV": 3.384, "highest_filled_state_shares": {"O": 0.96, "Si": 0.0, "Hf": 0.03, "Sr": 0.01, "Sn": 0.01}, "lowest_empty_state_shares": {"O": 0.61, "Si": 0.03, "Hf": 0.04, "Sr": 0.03, "Sn": 0.29}, "threshold_shift_V": -0.327, "largest_force_left_eV_per_angstrom": 0.099, "dopants": {"Sn": {"effective_coordination_number": 4.61, "oxygen_bond_angstrom": 2.002, "share_of_its_oxygens_on_Si": 0.31, "share_of_its_oxygens_on_Hf": 0.56}, "Sr": {"effective_coordination_number": 5.59, "oxygen_bond_angstrom": 2.566, "share_of_its_oxygens_on_Si": 0.26, "share_of_its_oxygens_on_Hf": 0.63}}, "Si_O_Si_bridges": 45, "oxygens_on_one_Si": 6, "O_O_bonds": 0}, "structure_from_the_learned_potentials": {"cell_angstrom": [10.5, 10.5, 29.0], "elements": "O Si Si O O O Si O O O O Si O Si Si O Si Si O O O Si Si O O O O O O O O O Si O O O Si Si O O O Si O O O O Si O Si O Si O O O O Si O O Si Si O O Si Si O O Si O Si O O O Hf O O Hf O O Hf O O O Hf Hf Hf O O Hf O O Hf O O Hf O O O Hf O O O O O O Hf Hf O O O O O O O O O O O Hf Hf O O O O O O Hf Hf O O Hf O O Hf Hf Hf O O O O Hf O Hf Hf Hf O O O Sr O Sr O O O Sn O O Sn O Sr Sn O O Sn Sr", "tags": "11011110011110101111101110110111100101000000001100000110011111001001000012212211222112212211122211111112211121121222122111212212221122222111122111111111111111111111", "positions_angstrom": [[2.81, 4.039, 11.362], [2.123, 8.504, 9.278], [0.545, 3.571, 8.775], [0.673, 2.551, 12.072], [10.423, 4.523, 9.929], [9.784, 1.062, 10.498], [7.417, 1.294, 12.948], [4.433, 6.752, 5.188], [5.133, 9.379, 5.684], [8.732, 9.234, 10.472], [4.85, 5.525, 9.418], [9.528, 5.554, 10.786], [0.618, 10.376, 12.492], [8.955, 9.348, 6.824], [7.336, 9.086, 11.307], [5.259, 4.156, 5.244], [0.398, 6.714, 13.358], [1.583, 9.167, 12.054], [1.296, 5.55, 13.918], [4.99, 0.732, 10.407], [8.479, 4.768, 11.749], [8.358, 6.497, 8.078], [3.552, 0.098, 10.755], [6.922, 2.628, 12.209], [2.73, 1.333, 11.284], [4.256, 7.725, 7.625], [8.807, 6.484, 9.641], [10.37, 6.443, 11.825], [6.817, 6.023, 8.002], [6.829, 1.088, 14.428], [4.059, 0.187, 15.662], [7.075, 10.486, 12.09], [6.001, 0.04, 9.36], [9.848, 2.943, 7.8], [9.446, 10.3, 8.038], [5.923, 5.009, 12.475], [4.066, 5.213, 5.622], [1.988, 2.754, 11.085], [5.896, 3.523, 7.654], [5.955, 1.586, 5.728], [10.474, 4.151, 5.511], [6.244, 3.152, 6.108], [1.408, 8.662, 7.861], [2.59, 8.597, 5.62], [10.284, 9.016, 5.899], [8.441, 7.936, 7.398], [7.001, 4.129, 11.617], [1.5, 2.546, 9.509], [6.064, 0.06, 6.342], [7.864, 3.404, 5.922], [1.165, 8.214, 6.328], [2.559, 4.74, 5.174], [1.379, 4.453, 7.677], [7.45, 0.763, 9.354], [3.202, 9.494, 11.942], [1.242, 4.994, 6.126], [0.971, 6.608, 6.157], [2.714, 6.951, 9.407], [10.308, 1.208, 12.042], [8.917, 0.084, 9.554], [6.224, 9.042, 10.076], [6.803, 4.058, 10.008], [9.262, 3.897, 6.586], [3.867, 6.323, 8.415], [3.16, 9.752, 9.407], [5.434, 0.229, 7.842], [4.122, 8.143, 6.027], [1.14, 8.671, 10.554], [6.134, 4.733, 8.715], [9.126, 5.378, 7.228], [7.634, 10.082, 6.185], [3.843, 5.244, 7.221], [7.422, 3.554, 17.278], [5.54, 7.627, 22.009], [5.539, 10.35, 21.816], [2.099, 6.101, 19.408], [9.04, 7.626, 22.008], [7.292, 5.14, 23.77], [5.341, 8.693, 19.969], [7.277, 1.141, 20.153], [9.042, 10.35, 21.816], [0.289, 2.7, 23.82], [9.04, 3.847, 23.397], [9.316, 4.829, 19.57], [9.142, 1.052, 19.388], [3.789, 5.141, 23.771], [9.038, 2.376, 22.008], [1.95, 10.202, 19.657], [3.789, 7.949, 23.823], [7.289, 2.699, 23.826], [9.061, 8.166, 19.843], [2.08, 10.259, 17.67], [8.839, 2.992, 18.94], [9.041, 9.096, 23.399], [0.29, 7.949, 23.822], [0.29, 10.391, 23.773], [8.62, 5.26, 17.763], [2.23, 2.861, 19.062], [8.795, 2.885, 15.991], [9.181, 0.424, 17.573], [7.483, 6.055, 20.095], [5.681, 7.356, 18.48], [3.278, 8.834, 19.839], [0.289, 5.141, 23.771], [2.04, 3.846, 23.397], [7.241, 6.873, 17.197], [3.995, 6.531, 20.253], [9.794, 7.321, 14.368], [7.29, 10.389, 23.773], [6.063, 5.19, 17.392], [10.482, 9.519, 19.579], [9.041, 5.1, 21.813], [4.16, 6.079, 14.663], [2.041, 10.349, 21.816], [5.54, 5.101, 21.815], [5.54, 2.376, 22.01], [8.815, 7.879, 17.921], [5.54, 3.847, 23.398], [7.289, 6.512, 22.297], [3.49, 1.314, 20.152], [9.063, 1.379, 13.118], [0.67, 0.734, 15.428], [2.04, 2.375, 22.008], [6.384, 1.74, 17.216], [3.79, 2.7, 23.824], [3.789, 1.26, 22.299], [5.484, 5.311, 19.409], [7.29, 7.948, 23.825], [2.039, 5.1, 21.814], [2.04, 9.096, 23.398], [0.044, 6.644, 20.138], [3.783, 2.058, 17.842], [0.289, 6.511, 22.296], [5.541, 9.097, 23.399], [0.288, 1.261, 22.298], [2.039, 7.627, 22.006], [3.79, 10.39, 23.774], [0.826, 4.423, 19.365], [0.614, 1.498, 20.039], [5.377, 1.535, 19.02], [6.158, 3.459, 19.22], [7.289, 1.261, 22.299], [3.789, 6.512, 22.297], [2.373, 1.308, 16.28], [7.318, 7.956, 12.468], [1.519, 7.945, 13.094], [3.416, 4.513, 19.013], [0.2, 8.852, 16.654], [3.477, 2.704, 15.166], [2.349, 4.82, 15.883], [1.44, 2.811, 17.29], [6.575, 8.304, 15.915], [8.938, 9.693, 15.005], [7.92, 8.107, 14.39], [7.315, 8.816, 20.307], [5.327, 10.087, 18.628], [5.242, 1.78, 15.516], [7.51, 6.15, 15.099], [3.342, 6.016, 12.249], [9.206, 1.046, 15.625], [6.25, 3.553, 15.383], [2.056, 6.841, 17.65], [5.868, 5.232, 14.487], [4.17, 8.639, 16.814]]}, "structure_after_r2SCAN": {"cell_angstrom": [10.5, 10.5, 29.0], "elements": "O Si Si O O O Si O O O O Si O Si Si O Si Si O O O Si Si O O O O O O O O O Si O O O Si Si O O O Si O O O O Si O Si O Si O O O O Si O O Si Si O O Si Si O O Si O Si O O O Hf O O Hf O O Hf O O O Hf Hf Hf O O Hf O O Hf O O Hf O O O Hf O O O O O O Hf Hf O O O O O O O O O O O Hf Hf O O O O O O Hf Hf O O Hf O O Hf Hf Hf O O O O Hf O Hf Hf Hf O O O Sr O Sr O O O Sn O O Sn O Sr Sn O O Sn Sr", "tags": "11011110011110101111101110110111100101000000001100000110011111001001000012212211222112212211122211111112211121121222122111212212221122222111122111111111111111111111", "positions_angstrom": [[2.897, 4.025, 11.217], [2.138, 8.487, 9.263], [0.545, 3.571, 8.775], [0.764, 2.548, 12.029], [10.441, 4.51, 9.931], [9.814, 1.107, 10.43], [7.483, 1.188, 12.815], [4.433, 6.752, 5.188], [5.133, 9.379, 5.684], [8.829, 9.213, 10.385], [4.856, 5.533, 9.42], [9.527, 5.534, 10.769], [0.665, 10.372, 12.372], [8.955, 9.348, 6.824], [7.428, 8.986, 11.178], [5.259, 4.156, 5.244], [0.52, 6.614, 13.258], [1.616, 9.138, 12.021], [1.506, 5.465, 13.67], [5.054, 0.639, 10.428], [8.509, 4.715, 11.733], [8.358, 6.497, 8.078], [3.595, 0.057, 10.742], [6.983, 2.521, 12.084], [2.796, 1.321, 11.226], [4.256, 7.725, 7.625], [8.805, 6.47, 9.637], [10.383, 6.448, 11.766], [6.817, 6.023, 8.002], [6.938, 0.897, 14.285], [4.189, -0.044, 15.284], [7.165, 10.375, 11.966], [6.042, -0.003, 9.335], [9.848, 2.943, 7.8], [9.446, 10.3, 8.038], [5.94, 4.894, 12.438], [4.066, 5.213, 5.622], [2.06, 2.74, 11.014], [5.896, 3.523, 7.654], [5.955, 1.586, 5.728], [10.474, 4.151, 5.511], [6.244, 3.152, 6.108], [1.408, 8.662, 7.861], [2.59, 8.597, 5.62], [10.284, 9.016, 5.899], [8.441, 7.936, 7.398], [7.039, 4.055, 11.581], [1.514, 2.526, 9.464], [6.064, 0.06, 6.342], [7.864, 3.404, 5.922], [1.165, 8.214, 6.328], [2.559, 4.74, 5.174], [1.379, 4.453, 7.677], [7.467, 0.759, 9.335], [3.232, 9.466, 11.93], [1.242, 4.994, 6.126], [0.971, 6.608, 6.157], [2.712, 6.931, 9.399], [10.385, 1.215, 11.952], [8.94, 0.102, 9.531], [6.31, 8.969, 9.951], [6.838, 4.051, 9.974], [9.262, 3.897, 6.586], [3.867, 6.323, 8.415], [3.191, 9.716, 9.397], [5.434, 0.229, 7.842], [4.122, 8.143, 6.027], [1.165, 8.629, 10.538], [6.134, 4.733, 8.715], [9.126, 5.378, 7.228], [7.634, 10.082, 6.185], [3.843, 5.244, 7.221], [7.62, 3.322, 16.946], [5.74, 7.366, 21.626], [5.739, 10.089, 21.432], [2.281, 5.897, 19.049], [9.24, 7.365, 21.624], [7.492, 4.879, 23.387], [5.532, 8.477, 19.605], [7.474, 0.895, 19.784], [9.242, 10.088, 21.433], [0.489, 2.438, 23.437], [9.24, 3.586, 23.014], [9.522, 4.585, 19.208], [9.35, 0.82, 19.029], [3.989, 4.88, 23.387], [9.238, 2.115, 21.624], [2.156, 9.967, 19.265], [3.989, 7.688, 23.439], [7.49, 2.438, 23.442], [9.287, 7.943, 19.49], [2.268, 10.031, 17.287], [9.042, 2.75, 18.609], [9.241, 8.835, 23.016], [0.491, 7.687, 23.439], [0.491, 10.13, 23.39], [8.816, 5.015, 17.419], [2.446, 2.638, 18.686], [8.98, 2.671, 15.674], [9.353, 0.171, 17.23], [7.691, 5.831, 19.701], [5.834, 7.104, 18.154], [3.45, 8.568, 19.457], [0.489, 4.88, 23.387], [2.241, 3.585, 23.014], [7.448, 6.667, 16.947], [4.162, 6.27, 19.895], [9.926, 7.059, 14.352], [7.49, 10.128, 23.39], [6.252, 4.969, 17.031], [10.701, 9.292, 19.212], [9.242, 4.839, 21.43], [4.281, 6.05, 14.63], [2.241, 10.088, 21.432], [5.741, 4.84, 21.431], [5.741, 2.114, 21.627], [9.077, 7.633, 17.575], [5.741, 3.586, 23.014], [7.49, 6.25, 21.914], [3.686, 1.082, 19.763], [9.128, 1.338, 13.006], [0.793, 0.527, 15.087], [2.241, 2.114, 21.624], [6.617, 1.489, 16.948], [3.99, 2.438, 23.44], [3.99, 0.999, 21.915], [5.637, 5.069, 19.044], [7.491, 7.687, 23.441], [2.239, 4.839, 21.431], [2.24, 8.835, 23.015], [0.256, 6.408, 19.772], [4.029, 1.83, 17.439], [0.489, 6.25, 21.913], [5.741, 8.836, 23.016], [0.489, 0.999, 21.914], [2.24, 7.366, 21.623], [3.99, 10.129, 23.39], [1.038, 4.191, 18.991], [0.819, 1.263, 19.67], [5.607, 1.296, 18.716], [6.344, 3.24, 18.881], [7.489, 1.0, 21.916], [3.99, 6.25, 21.913], [2.508, 1.071, 15.887], [7.419, 7.802, 12.272], [1.531, 7.944, 13.088], [3.599, 4.311, 18.562], [0.395, 8.627, 16.287], [3.605, 2.521, 14.832], [2.433, 4.611, 15.639], [1.608, 2.545, 16.958], [6.774, 8.124, 15.704], [9.095, 9.496, 14.61], [8.065, 7.882, 14.177], [7.519, 8.568, 19.901], [5.504, 9.857, 18.272], [5.335, 1.58, 15.344], [7.632, 5.941, 14.868], [3.513, 5.965, 12.135], [9.324, 0.819, 15.304], [6.38, 3.316, 15.12], [2.195, 6.639, 17.301], [5.913, 5.065, 14.462], [4.341, 8.363, 16.406]]}, "run_times": ["melt and quench of 2 cells with the learned potential PET-MAD, 64 runs (164 atoms): 2,154 to 6,388 s each on 4 vCPUs (AMD EPYC, Intel Xeon).", "r²SCAN relaxation, 127 runs (164 atoms): 113 to 1,072 s each on 16 vCPUs (AMD EPYC, Intel Xeon).", "HSE06 single point, 3 runs (164 atoms): 432 to 1,224 s each on 16 vCPUs (AMD EPYC, Intel Xeon)."]}